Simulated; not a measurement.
{"formula": "InGaO3", "space_group": "P6_3/mmc", "property": "point defect", "of": {"defect": "interstitial H"}, "method": {"name": "HSE06 supercell at one k-point, with the atoms relaxed from where r²SCAN left them after a search in PBEsol, and corrected for its size, with r²SCAN's changes of energy in a larger supercell of 190 atoms", "program": "VASP 6.6.1, with our DFT code for the band gap and the permittivities, and pydefect 0.10.1 for the correction", "known_error": "Hydrogen's levels were 0.09 eV from measured ones on average in eight semiconductors, though in wide gaps it came out deep where a shallow state is also seen; those tests had no larger supercell and no relaxation in the hybrid."}, "notes": ["Charges from +1 to −1 were calculated, in a supercell of 90 atoms whose images lie 10.0 Å apart. There, at one mean-value k-point, away from Γ, VASP relaxed 14 defect structures with PBEsol, and then, with r²SCAN, the best at each charge that the defect held. A relaxation stops, often at its first step in the second functional, once it is predicted to gain under 4 meV more in the first or 8 meV in the second, and that gain is counted. One that runs out of steps may have up to 50 meV left. The size correction (after Kumagai and Oba) uses a static permittivity of 9.6 to 16.1 by axis.", "Only its likeliest places were calculated, so a lower one may have been missed. Only the nearest neighbours are listed, so longer bonds may be left out.", "The remaining notes are on the crystal's structure and ground state.", "The gap of an oxide of Zn, Cd, In or tetravalent Sn in r²SCAN is often half the real one."], "caution": "Some of these results are doubtful; see the notes after them.", "values": {"host_band_gap_eV": 3.28, "stable_charges": [1, 0], "transition_levels": [{"charges": "+1/0", "above_valence_band_eV": 3.25, "below_conduction_band_eV": 0.02, "kind": "shallow donor"}]}, "structure": {"cell": {"a": 3.321, "c": 12.045}, "sites": [["In", "2a", 0, 0, 0], ["Ga", "2c", "1/3", "2/3", 0.25], ["O", "2b", 0, 0, 0.25], ["O", "4f", "1/3", "2/3", 0.0875]], "relaxed_in": "r²SCAN", "starting_structure": "a measured one from the Crystallography Open Database"}, "ground_state": {"method": "r²SCAN", "program": "our DFT code", "energy_above_hull_meV_per_atom": 0, "magnetic_order": "none"}, "notes_on_the_results": {"notes": ["VASP then relaxed the perfect cell and four of the defect's structures in HSE06, on the same lattice. The perfect cell's atoms hardly moved. The valence-band top is the perfect cell's highest level, moved by r²SCAN's step from its k-point to the true top, and the gap of 3.3 eV is HSE06's by our DFT code.", "With r²SCAN, VASP also relaxed the states that are stable or nearly so in a larger supercell, of 190 atoms whose images lie 13.8 Å apart, and corrected them likewise. That changed their energies by −0.02 eV at +1. HSE06 wasn't run in that cell, and its energies at those charges are given the same changes.", "As the Fermi level rises through the gap, the defect's charge goes from +1 to 0. (+1/0) is shallow: no deeper state of its electron was found, and a hydrogen-like model with a calculated band mass of 0.23 free-electron masses binds it by roughly 0.024 eV. No negative state was found to be stable in the gap.", "Counting from the valence-band top, the study from r²SCAN's energies, in the same gap, has (+1/0) shallow, about 0.024 eV from the conduction-band bottom by a hydrogen-like model.", "At a charge of +1, it has 1 O at 0.97 Å.", "The defect's own relaxation in HSE06 gained 0.03 eV at +1, 0.01 eV at 0 and 0.02 eV at −1.", "From H₂ gas at 1000 K and 1 bar, whatever else that would form, H⁺ costs −1.68 eV with the Fermi level at the valence-band top.", "These further numbers aren't settled. Another state at a charge of 0 isn't counted, since some of the charge is in a band. If it is counted, then by HSE06's own states, at +1, 0 and −1, (+1/0) lies 0.53 eV inside the conduction band. The energy of so spread an electron depends on the cell. At its one k-point, the perfect crystal's lowest empty level lies 0.85 eV above the conduction-band bottom, and the electron gains up to 0.13 eV by exchange with itself.", "A shallow level's depth isn't the hybrid's own, since the model takes its mass and permittivity from the study in r²SCAN. HSE06 often makes so wide a gap too narrow, by a few tenths of an eV or, in the widest, by over 2 eV, so levels may lie further from one edge or both than is given, and one just inside the true gap may be missed."]}, "run_times": {"this_property": ["Our DFT code, r²SCAN single point (10 atoms, 98 k-points): 6 s on 4 vCPUs (Intel Xeon Platinum 8259CL).", "Our DFT code, HSE06 single point with band energies (10 atoms, 98 k-points, bands at 5 k-points): 22 s on 16 vCPUs (AMD EPYC).", "Our DFT code, r²SCAN single point with band energies (10 atoms, 243 k-points, bands at 4 k-points): 4 s on 4 vCPUs (AMD EPYC 9R05).", "Our DFT code, r²SCAN DFPT Γ-point phonons, permittivity and Born charges with their ground state (10 atoms, 192 k-points, further k-points of its own for the field's response): 4 s on one H100 GPU.", "pydefect, finite-size charge corrections, 17 runs: 2 to 3 s each on 4 vCPUs (AMD EPYC), summing to 45 s.", "Its runs, timed or not, include those on the perfect crystal, and the semilocal search for the defect's structures."]}}